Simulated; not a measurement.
{"formula": "K4TlI5", "space_group": "I4/m", "property": "relaxed structure and formation energy", "method": {"name": "r²SCAN+rVV10", "program": "our DFT code"}, "notes": ["A learned potential took the relaxation's first steps, and DFT finished it. No distortion of lower symmetry was looked for, except any that an order of spins or orbitals brings, so the crystal may be unstable against one.", "The values with spin–orbit coupling rest on a further run, with no atom moved. All the others leave it out. In our tests on six compounds, our DFT code and VASP differed by 0.01 eV per atom on average in the coupling's effect on the formation energy.", "The hull is built from a list of measured and predicted phases of these elements, in the same method. Most of those were relaxed by a learned potential and then loosely by DFT, which in a few left the potential's cell as it was.", "Without spin–orbit coupling, which lowers free atoms of Tl, Pb, Bi and Po, the cohesive energy is too high.", "A label such as I1 counts that element's sites, in the structure's order.", "The formation energy is relative to bcc K, hcp Tl and solid I₂.", "Without spin–orbit coupling, the gap in r²SCAN+rVV10 of a halide of Tl or Pb is typically about 10% too narrow.", "With spin–orbit coupling a gap in r²SCAN+rVV10 is usually too narrow, so it needn't be nearer the real one than the gap without."], "structure": {"cell": {"a": 11.066, "c": 6.992}, "sites": [["K", "8h", 0.2006, 0.3991, 0], ["Tl", "2a", 0, 0, 0], ["I", "2b", 0, 0, 0.5], ["I", "8h", 0.0998, 0.6994, 0]], "relaxed_in": "r²SCAN+rVV10", "before_relaxation": {"source": "a calculated one, made by putting other elements into a structure from the Materials Project or the Crystallography Open Database and relaxing it with the learned potential PET-OMat", "space_group": "I4/m", "cell": {"a": 11.349, "c": 7.171}, "sites": [["K", "8h", 0.2018, 0.3988, 0], ["Tl", "2a", 0, 0, 0], ["I", "2b", 0, 0, 0.5], ["I", "8h", 0.0984, 0.7, 0]]}}, "values": {"formation_energy_eV_per_atom": -1.495, "energy_above_hull_meV_per_atom": 4, "cohesive_energy_eV_per_atom": 2.83, "band_gap_eV": 3.73, "gap_is_direct": false, "least_direct_gap_eV": 3.75, "density_g_per_cm3": 3.86, "volume_Å3_per_atom": 42.81, "magnetic_order": "none", "formation_energy_with_spin_orbit_eV_per_atom": -1.466, "band_gap_with_spin_orbit_eV": 3.23, "least_direct_gap_with_spin_orbit_eV": 3.23, "dimensions_of_bonding": 3, "is_polar": false, "nearest_neighbours_Å": {"K–I": 3.49, "Tl–I": 3.5}, "neighbours": {"K": "6 I (1 at 3.49 and 5 at 3.50 Å) [KI₆ octahedron]", "Tl": "6 I (2 at 3.50 and 4 at 3.51 Å) [TlI₆ octahedron]", "I1": "2 Tl at 3.50 Å and 4 K at 3.50 Å", "I2": "5 K (1 at 3.49 and 4 at 3.50 Å) and 1 Tl at 3.51 Å"}, "lowest_mixture_of_other_formulas": [{"formula": "KI", "space_group": "Fm-3m", "share_of_atoms": 0.8, "formation_energy_eV_per_atom": -1.693, "structure_is_from": "the Materials Project"}, {"formula": "TlI", "space_group": "Cmcm", "share_of_atoms": 0.2, "formation_energy_eV_per_atom": -0.724, "structure_is_from": "the Materials Project"}], "energy_above_that_mixture_meV_per_atom": 4}, "notes_on_the_results": {"notes": ["Through its 6 I, Tl shares corners with 2 Tl (Tl–I–Tl 180°). That count leaves out K.", "Another structure of this formula, one from Alexandria in space group I4/mmm, is level with the crystal, and has nearly the same volume.", "No moments survive from a start with parallel spins.", "The band gap is indirect, from the zone-boundary point k = (0.5, 0.5, 0.5) to the zone-boundary point k = (0.5, 0, 0.5). At their nearest, the two edges' k-points lie 0.28 Å⁻¹ apart. The least direct gap lies at the zone-boundary point k = (0.5, 0, 0.5). Here k is in the reciprocal axes of the conventional cell."], "on_the_method": {"known_error": "On compounds with a large volume per atom in our tests, it missed measured formation enthalpies by 0.06 eV per atom and volumes by 1.7% on average. Its competing phases and elements may have used any of our builds. Put on one zero, their energies agreed within 0.13 meV per atom in nine of ten, but about one magnetic run in fifty ended in another state."}}, "run_times": {"relaxation_and_ground_state": ["Our DFT code, r²SCAN+rVV10 single point, 2 runs (10 atoms): 6 s (3×3×3 k-mesh) and 9 s (24 k-points, spin-polarised) on 4 vCPUs.", "Our DFT code, r²SCAN+rVV10 relaxation (10 atoms, 24 k-points, 5 steps): 19 s on 4 vCPUs (AMD EPYC).", "Our DFT code, r²SCAN+rVV10 relaxation (10 atoms, 96 k-points, 2 steps): 4 s on 16 vCPUs (AMD EPYC).", "Our DFT code, r²SCAN+rVV10 single point with band energies, 2 runs (10 atoms, 24 k-points): 7 s (bands at 37 k-points) and 9 s (bands at 43 k-points) on 16 vCPUs (Intel Xeon).", "Our DFT code, r²SCAN+rVV10 single point with band energies (10 atoms, 24 k-points, bands at 15 k-points): 13 s on 4 vCPUs (Intel Xeon).", "Our DFT code, r²SCAN+rVV10+SOC single point with band energies, 2 runs (10 atoms, 3×3×3 k-mesh): 10 s (bands at 8 k-points) and 33 s (with a search for the band edges over many further k-points) on 16 vCPUs (Intel Xeon).", "Together these used 20 vCPU-minutes."]}}